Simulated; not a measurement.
{"series": "As on In's site in different crystals, at a charge of +2, as a scatterer of heat", "what_changes": "the host, in order of its own conductivity", "about": "These values are gathered from the members' own records, and the series may have further members that aren't given here. A pair of members is compared in the methods that have both. The methods disagree on it if two put it in opposite orders, each by more than any stated margin, and it's otherwise too close to tell if one is within that margin. Signs are counted likewise. A percentage is null where the mean size is within the margin. Agreement between methods doesn't show that they're right.", "quantities": [{"quantity": "the thermal resistivity that 1e20 defects per cm³ add at 300 K, in m K/kW", "methods_and_checks": ["Each value is from VASP's force constants in that method, our T-matrix for one defect, and phono3py's Boltzmann equation, with our own sum over the three lowest branches. HSE06 and PBEsol take part of their force constants from r²SCAN, so the three aren't independent. Scattering by free carriers is left out, and for dopants that give them the measured added resistivity is typically four times r²SCAN's. For other impurities r²SCAN's is typically off by a factor of 1.6, either way. Both missed our pass mark of 1.5. Defects nearly always lower the conductivity, so the tally of signs says little here."], "members": [{"member": "In2O3", "note": "It's at 8a (0, 0, 0).", "r²SCAN": 6.62, "HSE06": 6.7, "PBEsol": 6.95}, {"member": "ordered InGaZnO4", "r²SCAN": 6.59, "HSE06": 6.9, "PBEsol": 6.86}, {"member": "InP", "r²SCAN": 14.7, "HSE06": 13.7, "PBEsol": 15.5}, {"member": "InN", "r²SCAN": 8.01, "HSE06": 7.45, "PBEsol": 8.05}], "agreement": {"all methods": {"on_each_member's_sign": {"agree": 4, "disagree": 0}, "on_each_pair's_order": {"agree": 5, "disagree": 1}}, "HSE06 against r²SCAN": {"on_each_member's_sign": {"agree": 4, "disagree": 0}, "on_each_pair's_order": {"agree": 5, "disagree": 1}, "mean_difference": -0.292, "mean_absolute_difference_as_percent_of_the_mean_size": 5.4, "mean_absolute_difference_in_changes_between_members_as_percent_of_their_mean_size": 17.8}, "PBEsol against r²SCAN": {"on_each_member's_sign": {"agree": 4, "disagree": 0}, "on_each_pair's_order": {"agree": 6, "disagree": 0}, "mean_difference": 0.36, "mean_absolute_difference_as_percent_of_the_mean_size": 4.0, "mean_absolute_difference_in_changes_between_members_as_percent_of_their_mean_size": 9.1}}}, {"quantity": "the fall in the conductivity, as a mean over directions, at 300 K with 1e20 defects per cm³, in per cent", "methods_and_checks": ["Each value is from VASP's force constants in that method, our T-matrix for one defect, and phono3py's Boltzmann equation, with our own sum over the three lowest branches. HSE06 and PBEsol take part of their force constants from r²SCAN, so the three aren't independent. Scattering by free carriers is left out, and for dopants that give them the measured added resistivity is typically four times r²SCAN's. For other impurities r²SCAN's is typically off by a factor of 1.6, either way. Both missed our pass mark of 1.5. Defects nearly always lower the conductivity, so the tally of signs says little here."], "members": [{"member": "In2O3", "note": "It's at 8a (0, 0, 0).", "r²SCAN": 7.9, "HSE06": 7.6, "PBEsol": 7.8}, {"member": "ordered InGaZnO4", "r²SCAN": 14.0, "HSE06": 15.0, "PBEsol": 13.8}, {"member": "InP", "r²SCAN": 48.3, "HSE06": 49.0, "PBEsol": 44.8}, {"member": "InN", "r²SCAN": 47.7, "HSE06": 48.8, "PBEsol": 46.7}], "agreement": {"margin": 1.0, "all methods": {"on_each_member's_sign": {"agree": 4, "disagree": 0}, "on_each_pair's_order": {"agree": 5, "disagree": 0, "too_close_to_tell": 1}}, "HSE06 against r²SCAN": {"on_each_member's_sign": {"agree": 4, "disagree": 0}, "on_each_pair's_order": {"agree": 5, "disagree": 0, "too_close_to_tell": 1}, "mean_difference": 0.625, "mean_absolute_difference_as_percent_of_the_mean_size": 2.6, "mean_absolute_difference_in_changes_between_members_as_percent_of_their_mean_size": 2.9}, "PBEsol against r²SCAN": {"on_each_member's_sign": {"agree": 4, "disagree": 0}, "on_each_pair's_order": {"agree": 5, "disagree": 0, "too_close_to_tell": 1}, "mean_difference": -1.2, "mean_absolute_difference_as_percent_of_the_mean_size": 4.1, "mean_absolute_difference_in_changes_between_members_as_percent_of_their_mean_size": 7.1}}}, {"quantity": "the guest's mean stiffness against being moved alone, as a change in per cent from that of the atom that it replaces", "methods_and_checks": ["Each value is from VASP's force constants in that method, our T-matrix for one defect, and phono3py's Boltzmann equation, with our own sum over the three lowest branches. HSE06 and PBEsol take part of their force constants from r²SCAN, so the three aren't independent. Scattering by free carriers is left out, and for dopants that give them the measured added resistivity is typically four times r²SCAN's. For other impurities r²SCAN's is typically off by a factor of 1.6, either way. Both missed our pass mark of 1.5."], "members": [{"member": "In2O3", "note": "It's at 8a (0, 0, 0).", "r²SCAN": 62.0, "HSE06": 75.0, "PBEsol": 62.0}, {"member": "ordered InGaZnO4", "r²SCAN": 62.0, "HSE06": 75.0, "PBEsol": 63.0}, {"member": "InP", "r²SCAN": 19.0, "HSE06": 29.0, "PBEsol": 19.0}, {"member": "InN", "r²SCAN": 84.0, "HSE06": 92.0, "PBEsol": 81.0}], "agreement": {"margin": 2.0, "all methods": {"on_each_member's_sign": {"agree": 4, "disagree": 0}, "on_each_pair's_order": {"agree": 5, "disagree": 0, "too_close_to_tell": 1}}, "HSE06 against r²SCAN": {"on_each_member's_sign": {"agree": 4, "disagree": 0}, "on_each_pair's_order": {"agree": 5, "disagree": 0, "too_close_to_tell": 1}, "mean_difference": 11.0, "mean_absolute_difference_as_percent_of_the_mean_size": 19.4, "mean_absolute_difference_in_changes_between_members_as_percent_of_their_mean_size": 9.2}, "PBEsol against r²SCAN": {"on_each_member's_sign": {"agree": 4, "disagree": 0}, "on_each_pair's_order": {"agree": 5, "disagree": 0, "too_close_to_tell": 1}, "mean_difference": -0.5, "mean_absolute_difference_as_percent_of_the_mean_size": 1.8, "mean_absolute_difference_in_changes_between_members_as_percent_of_their_mean_size": 6.2}}}]}